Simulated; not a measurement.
{"formula": "Ni2IrSn4", "space_group": "R-3m", "property": "Mössbauer parameters", "of": {"nucleus": "193Ir"}, "method": {"name": "r²SCAN", "program": "dft", "known_error": "These runs use's own PAW data, which differ from the ground state's."}, "notes": ["Spin–orbit coupling is left out, which can move the gradients at and beside Ir and Sn. In our tests it moved some heavy elements' by next to nothing, and Bi's in Bi₂Se₃ by over half."], "structure": {"cell": {"a": 4.117, "c": 27.115}, "sites": [["Ir", "3a", 0, 0, 0], ["Ni", "6c", 0, 0, 0.0973], ["Sn", "6c", 0, 0, 0.1998], ["Sn", "6c", 0, 0, 0.3807]], "relaxed_in": "r²SCAN", "starting_structure": "a guess, made by putting other elements into a known structure and scaling its cell"}, "values": {"sites": {"Ir": {"isomer_shift_mm_per_s": 0.02, "quadrupole_splitting_mm_per_s": -3.76, "Vzz_1e21_V_per_m2": -24.4, "asymmetry": 0, "Vzz_axis": "along c (towards a neighbouring Ni)"}}}, "ground_state": {"method": "r²SCAN", "program": "dft", "energy_above_hull_meV_per_atom": 56, "magnetic_order": "none"}, "notes_on_the_results": {"notes": ["The parameters are for atoms at rest. Velocities are for the γ ray of 73 keV. The splitting has the sign of eQVzz, for the ground level's tabulated quadrupole moment Q of +751 mb (Stone, IAEA, INDC(NDS)-0833, 2021).", "By Löwdin's projections in the DFT code, Ir's d orbitals hold 8.26 electrons, and dxy + dx²−y² − (dxz + dyz)/2 − dz² is +0.08, with z along the axis of Vzz. These counts move charge from anions to cations, so they compare only between sites with like neighbours, and to about 0.03 electron. A positive imbalance makes Vzz more positive, but uneven p orbitals, which aren't counted, often outweigh it.", "The isomer shift is against Ir metal, from the density at the nucleus by a straight line that is fitted to the measured shifts of 7 sites. So few sites make the known error itself unsure, and five of them are complex ions, which we calculated in salts of our own choice.", "The remaining notes are on the crystal's structure and ground state.", "Another structure of this formula, one from Alexandria in space group C2/m, lies 12 meV per atom below the crystal."]}, "run_times": {"this_property": ["r²SCAN single point with electric field gradients (7 atoms, 3,267 k-points): 2.0 min on 4 vCPUs (Intel Xeon).", "r²SCAN single point with electric field gradients on a coarser k-mesh as a check (7 atoms, 1,728 k-points): 43 s on 4 vCPUs (Intel Xeon).", "r²SCAN single point (7 atoms, 722 k-points): 25 s on 4 vCPUs (Intel Xeon).", "Together these used 13 vCPU-minutes."]}}